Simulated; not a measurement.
{"material": "Ru₂P on GaAs(001)", "family": "metallic compounds on III–V and II–VI semiconductors", "design": {"semiconductor": "GaAs", "face": "(001)", "contact": "Ru2P"}, "name": "Ru₂P on GaAs(001)", "semiconductor": "GaAs", "semiconductor_face": "(001)", "contact": "Ru2P", "contact_structure": "relaxed from COD 9009203", "contact_space_group": "Pnma", "spin": "none, so any magnetic order is left out", "terminating_element": null, "segregated_element": null, "method": "Periodic cells of alternating semiconductor and contact, each with two interfaces and its own orientation of the contact, which takes the strain. The learned potential PET-MAD chose each cell's endings and arrangement. Our DFT code then relaxed all but the semiconductor's middle in r²SCAN (PAW, 480 eV). A barrier joins r²SCAN's Fermi level to the bulk's HSE06 band edges through the electrostatic potential in that middle, with spin–orbit coupling in the valence edge. It and the interface energy are means of the cell's two interfaces. The interface energy is against the bulk semiconductor and the strained contact, whose strain energy is the learned potential's, at the chemical potentials given, which are in the middle of any range that is left free, and against the pure element for any added atoms. That with no reservoir has each cell at the potentials that favour it least, of those that the two crystals allow. A relaxation has settled once its forces are under 0.12 eV/Å and the next step promises under 0.03 eV, or once they are under 0.35 eV/Å and two steps have gained under 0.03 eV.", "check_against_measurements": {"summary": "This method failed its comparison with measurements on such contacts. Against 47 published barriers of cleanly laid contacts on III–V crystals, nearly all pure metals and two on an antimony-covered face, it was 0.30 eV off (root mean square), and 0.19 eV too low on average. The difference between two contacts on one crystal was 0.22 eV off, which is worse than the 0.17 eV of predicting none, though the difference between two semiconductors under one metal did beat that. These compounds, the ordered alloys and interface energies are unchecked. So these values are this method's, and aren't known to be a real contact's.", "properties": {}}, "notes": ["arsenic's chemical potential is against its layers as r²SCAN relaxed them, which lie much further apart than in grey arsenic", "every interface is clean and at 0 K; the search lets the outer 3 to 4 Å of each crystal mix, which for a reactive metal can take up most or all of the contact, as that may be only 11 Å thick", "the search is short and can miss the lowest arrangement, and the barriers have no image lowering or band bending", "the k-mesh is shifted to leave out the zone's centre, so states at a band's very edge aren't sampled; a negative barrier means that the Fermi level lies in the band, and its size is rough", "VASP supplied the band edges' small steps from the k-mesh to the true extrema, and the spin–orbit shift"], "caution": "Some of these results are doubtful; see the notes after them.", "electron_barrier_eV": 0.6, "hole_barrier_eV": 0.63, "hse06_band_gap_eV": 1.23, "interface_energy_J_per_m2": 0.94, "interface_energy_with_no_reservoir_J_per_m2": 1.15, "values_are": "means over the cells", "cells_without_a_result": 0, "barrier_standard_error_eV": 0.1, "barrier_standard_error_is": "from the 0.14 eV by which such a contact's cells usually scatter", "chemical_potentials_against_the_elements_eV": {"Ga": -0.45, "As": -0.45, "Ru": -0.33, "P": -0.66}, "cells": [{"contact_face": "(001)", "contact_strains_percent": [3.9, 2.9], "area_angstrom2": 96.5, "formula": "As48Ga48P40Ru76", "electron_barrier_eV": 0.59, "hole_barrier_eV": 0.63, "interface_energy_J_per_m2": 0.92, "rough_electron_barriers_at_the_semiconductors_upper_and_lower_faces_from_the_field_in_its_middle_eV": [0.52, 0.67], "k_mesh": [4, 2, 1], "largest_force_eV_per_angstrom": 0.078, "relaxation_settled": true, "thickest_mixed_layer_angstrom": 0.0, "contact_atoms": 116, "contact_atoms_over_3.6_angstrom_from_the_semiconductors": 94, "structure_from_the_learned_potential": {"lattice_angstrom": [[8.019, 0.0, 0.0], [0.0, 12.029, 0.0], [2.0, -2.921, 39.763]], "species": ["Ru", "Ru", "Ru", "Ru", "P", "P", "P", "P", "Ru", "Ru", "Ru", "Ru", "Ru", "Ru", "Ru", "Ru", "P", "P", "P", "P", "Ru", "As", "As", "As", "As", "As", "As", "Ga", "Ga", "Ga", "Ga", "Ga", "Ga", "As", "As", "As", "As", "As", "As", "Ga", "Ga", "Ga", "Ga", "Ga", "Ga", "As", "As", "As", "As", "As", "As", "Ga", "Ga", "Ga", "Ga", "Ga", "Ga", "As", "As", "As", "As", "As", "As", "Ga", "Ga", "Ga", "Ga", "Ga", "Ga", "As", "As", "As", "As", "As", "As", "Ga", "Ga", "Ga", "Ga", "Ga", "Ga", "As", "As", "As", "As", "As", "As", "Ga", "Ga", "Ga", "Ga", "Ga", "Ga", "As", "As", "As", "As", "As", "As", "Ga", "Ga", "Ga", "Ga", "Ga", "Ga", "As", "As", "As", "As", "As", "As", "Ga", "Ga", "Ga", "Ga", "Ga", "Ga", "Ru", "Ru", "Ru", "P", "P", "P", "P", "Ru", "Ru", "Ru", "Ru", "Ru", "Ru", "Ru", "Ru", "P", "P", "P", "P", "Ru", "Ru", "Ru", "Ru", "Ru", "Ru", "Ru", "Ru", "P", "P", "P", "P", "Ru", "Ru", "Ru", "Ru", "Ru", "Ru", "Ru", "Ru", "P", "P", "P", "P", "Ru", "Ru", "Ru", "Ru", "Ru", "Ru", "Ru", "Ru", "P", "P", "P", "P", "Ru", "Ru", "Ru", "Ru", "Ru", "Ru", "Ru", "Ru", "P", "P", "P", "P", "Ru", "Ru", "Ru", "Ru", "Ru", "Ru", "Ru", "Ru", "P", "P", "P", "P", "Ru", "Ru", "Ru", "Ru", "Ru", "Ru", "Ru", "Ru", "P", "P", "P", "P", "Ru", "Ru", "Ru", "Ru"], "cartesian_positions_angstrom": [[4.054, 5.737, -15.025], [-0.028, 5.738, -15.026], [4.082, 11.897, -14.979], [7.938, 11.908, -14.989], [6.02, 9.935, -14.574], [2.018, 9.934, -14.453], [2.001, 3.995, -14.36], [6.01, 4.164, -14.353], [6.011, 1.774, -14.295], [2.011, 7.64, -14.304], [6.02, 7.631, -14.314], [2.0, 1.672, -14.142], [4.044, 9.416, -13.509], [8.004, 9.42, -13.519], [4.012, 3.585, -13.248], [8.007, 3.586, -13.249], [4.016, 7.119, -13.21], [0.003, 7.122, -13.213], [4.089, 1.139, -13.111], [7.937, 1.14, -13.109], [6.023, 11.5, -12.912], [4.001, 5.456, -11.566], [0.01, 5.458, -11.568], [4.182, 10.339, -11.37], [7.858, 10.328, -11.374], [3.992, 2.253, -11.122], [0.001, 2.257, -11.121], [2.004, 5.908, -10.119], [6.014, 5.799, -10.113], [2.006, 10.313, -10.094], [6.007, 1.974, -9.766], [6.019, 9.932, -9.826], [1.997, 2.083, -9.737], [2.008, 8.066, -8.807], [6.017, 7.832, -8.625], [6.017, 4.002, -8.429], [2.007, 4.109, -8.424], [6.017, 11.968, -8.432], [2.006, 0.05, -8.415], [0.043, 7.987, -7.229], [3.97, 7.987, -7.229], [0.002, 4.043, -7.025], [4.013, 4.043, -7.025], [8.01, -0.01, -7.023], [4.022, -0.009, -7.024], [4.01, 2.012, -5.652], [3.999, 6.06, -5.676], [4.006, 9.967, -5.705], [8.02, 2.012, -5.651], [8.031, 6.059, -5.676], [8.024, 9.967, -5.705], [6.015, 10.024, -4.253], [6.015, 2.005, -4.253], [6.015, 6.015, -4.253], [2.005, 10.024, -4.253], [2.005, 2.005, -4.253], [2.005, 6.015, -4.253], [6.015, 0.0, -2.835], [6.015, 4.01, -2.835], [6.015, 8.019, -2.835], [2.005, 12.029, -2.835], [2.005, 4.01, -2.835], [2.005, 8.019, -2.835], [0.0, 8.019, -1.418], [0.0, 0.0, -1.418], [0.0, 4.01, -1.418], [4.01, 8.019, -1.418], [4.01, 0.0, -1.418], [4.01, 4.01, -1.418], [0.0, 10.024, 0.0], [0.0, 2.005, 0.0], [0.0, 6.015, 0.0], [4.01, 10.024, 0.0], [4.01, 2.005, 0.0], [4.01, 6.015, 0.0], [2.005, 6.015, 1.418], [2.005, 10.024, 1.418], [2.005, 2.005, 1.418], [6.015, 6.015, 1.418], [6.015, 10.024, 1.418], [6.015, 2.005, 1.418], [2.005, 8.019, 2.835], [2.005, 12.029, 2.835], [2.005, 4.01, 2.835], [6.015, 8.019, 2.835], [6.015, 12.029, 2.835], [6.015, 4.01, 2.835], [4.01, 4.01, 4.253], [4.01, 8.019, 4.253], [4.01, 0.0, 4.253], [8.019, 4.01, 4.253], [8.019, 8.019, 4.253], [8.019, 0.0, 4.253], [3.992, 6.038, 5.741], [4.008, 10.002, 5.67], [4.005, 2.005, 5.635], [8.035, 6.037, 5.741], [8.021, 10.002, 5.67], [8.023, 2.005, 5.636], [6.014, 2.018, 7.005], [2.005, 2.048, 7.024], [6.014, 10.031, 7.071], [2.005, 10.025, 7.08], [6.013, 6.056, 7.154], [2.003, 5.996, 7.23], [6.011, 3.969, 8.454], [2.006, 0.035, 8.412], [6.016, 0.026, 8.415], [2.001, 3.914, 8.582], [6.011, 8.099, 8.683], [2.002, 8.088, 8.7], [0.01, 11.666, 9.734], [4.003, 11.666, 9.734], [4.083, 3.885, 9.961], [7.938, 3.883, 9.961], [4.002, 8.918, 9.975], [-0.001, 8.919, 9.975], [6.014, 8.176, 11.466], [2.004, 8.194, 11.505], [6.015, 2.381, 11.668], [3.999, 6.76, 11.782], [0.003, 6.759, 11.784], [7.918, 0.8, 11.831], [4.102, 0.8, 11.831], [-0.013, 10.435, 11.97], [4.016, 10.434, 11.971], [4.029, 4.489, 12.259], [7.997, 4.486, 12.26], [2.0, 0.248, 12.862], [6.009, 0.141, 13.06], [6.011, 6.225, 13.17], [2.002, 6.17, 13.162], [2.003, 3.833, 13.108], [6.01, 9.82, 13.086], [2.001, 9.943, 13.075], [6.012, 3.924, 13.296], [8.013, 8.184, 13.556], [4.009, 8.184, 13.556], [4.077, 2.073, 13.686], [7.943, 2.071, 13.688], [4.016, 5.348, 14.934], [3.977, 11.348, 14.763], [-0.014, 5.351, 14.93], [0.025, 11.352, 14.758], [6.009, 7.053, 15.217], [6.01, 1.043, 15.135], [2.001, 7.036, 15.201], [2.002, 0.955, 15.021], [6.011, 3.331, 15.467], [6.01, 9.334, 15.313], [2.003, 3.249, 15.313], [2.002, 9.339, 15.281], [3.995, 7.668, 16.392], [3.991, 1.606, 16.413], [0.007, 7.669, 16.391], [0.013, 1.606, 16.413], [3.963, 3.883, 16.648], [3.998, 9.971, 16.57], [0.043, 3.88, 16.636], [0.006, 9.97, 16.56], [6.009, 5.675, 16.977], [6.01, 11.586, 16.851], [2.003, 5.587, 16.933], [2.002, 11.582, 16.826], [6.009, 2.576, 18.235], [6.01, 8.621, 18.214], [2.001, 2.631, 18.211], [2.0, 8.64, 18.217], [4.013, 6.916, 18.514], [4.008, 0.882, 18.532], [-0.012, 6.93, 18.517], [-0.008, 0.894, 18.535], [4.012, 4.618, 18.776], [4.009, 10.629, 18.734], [-0.012, 4.628, 18.757], [-0.008, 10.639, 18.715], [6.015, 6.343, 19.753], [6.013, 0.306, 19.76], [1.995, 6.353, 19.728], [1.997, 0.32, 19.736], [6.017, 4.049, 19.952], [6.012, 10.052, 19.957], [1.993, 4.066, 19.957], [1.997, 10.069, 19.958], [4.004, 8.357, 20.261], [4.008, 2.314, 20.27], [-0.001, 8.394, 20.247], [-0.004, 2.333, 20.268], [4.006, 5.359, 21.598], [4.005, 11.388, 21.685], [-0.001, 5.279, 21.578], [-0.002, 11.37, 21.662], [5.977, 7.056, 21.88], [5.999, 0.978, 21.907], [2.038, 7.05, 21.865], [2.017, 0.976, 21.894], [6.004, 3.276, 22.048], [5.997, 9.336, 22.078], [2.011, 3.276, 22.045], [2.016, 9.332, 22.072], [4.006, 7.688, 23.162], [4.008, 1.631, 23.166], [-0.001, 7.619, 23.046], [0.001, 1.615, 23.119], [4.007, 3.932, 23.358], [4.007, 9.984, 23.487], [-0.001, 3.905, 23.362], [-0.002, 9.911, 23.405], [6.013, 5.561, 23.597], [5.989, 11.693, 23.761], [2.003, 5.563, 23.592], [2.024, 11.698, 23.758]]}, "structure_relaxed_in_r2scan": {"lattice_angstrom": [[8.019, 0.0, 0.0], [0.0, 12.029, 0.0], [2.002, -3.011, 39.764]], "species": ["Ru", "Ru", "Ru", "Ru", "P", "P", "P", "P", "Ru", "Ru", "Ru", "Ru", "Ru", "Ru", "Ru", "Ru", "P", "P", "P", "P", "Ru", "As", "As", "As", "As", "As", "As", "Ga", "Ga", "Ga", "Ga", "Ga", "Ga", "As", "As", "As", "As", "As", "As", "Ga", "Ga", "Ga", "Ga", "Ga", "Ga", "As", "As", "As", "As", "As", "As", "Ga", "Ga", "Ga", "Ga", "Ga", "Ga", "As", "As", "As", "As", "As", "As", "Ga", "Ga", "Ga", "Ga", "Ga", "Ga", "As", "As", "As", "As", "As", "As", "Ga", "Ga", "Ga", "Ga", "Ga", "Ga", "As", "As", "As", "As", "As", "As", "Ga", "Ga", "Ga", "Ga", "Ga", "Ga", "As", "As", "As", "As", "As", "As", "Ga", "Ga", "Ga", "Ga", "Ga", "Ga", "As", "As", "As", "As", "As", "As", "Ga", "Ga", "Ga", "Ga", "Ga", "Ga", "Ru", "Ru", "Ru", "P", "P", "P", "P", "Ru", "Ru", "Ru", "Ru", "Ru", "Ru", "Ru", "Ru", "P", "P", "P", "P", "Ru", "Ru", "Ru", "Ru", "Ru", "Ru", "Ru", "Ru", "P", "P", "P", "P", "Ru", "Ru", "Ru", "Ru", "Ru", "Ru", "Ru", "Ru", "P", "P", "P", "P", "Ru", "Ru", "Ru", "Ru", "Ru", "Ru", "Ru", "Ru", "P", "P", "P", "P", "Ru", "Ru", "Ru", "Ru", "Ru", "Ru", "Ru", "Ru", "P", "P", "P", "P", "Ru", "Ru", "Ru", "Ru", "Ru", "Ru", "Ru", "Ru", "P", "P", "P", "P", "Ru", "Ru", "Ru", "Ru", "Ru", "Ru", "Ru", "Ru", "P", "P", "P", "P", "Ru", "Ru", "Ru", "Ru"], "cartesian_positions_angstrom": [[4.113, 5.749, -15.033], [-0.093, 5.752, -15.034], [4.107, 11.94, -15.01], [7.921, 11.94, -15.013], [6.016, 9.948, -14.565], [2.01, 9.873, -14.501], [2.002, 3.944, -14.396], [6.012, 4.19, -14.367], [6.015, 1.803, -14.332], [2.008, 7.606, -14.279], [6.017, 7.647, -14.296], [2.003, 1.659, -14.16], [4.025, 9.448, -13.526], [8.01, 9.451, -13.531], [4.005, 3.586, -13.275], [8.017, 3.586, -13.275], [4.025, 7.139, -13.19], [-0.01, 7.14, -13.191], [4.076, 1.159, -13.132], [7.952, 1.155, -13.131], [6.024, 11.543, -12.883], [4.003, 5.505, -11.549], [0.006, 5.506, -11.55], [4.22, 10.367, -11.364], [7.817, 10.362, -11.365], [4.005, 2.239, -11.126], [0.003, 2.24, -11.127], [2.004, 5.942, -10.11], [6.014, 5.81, -10.097], [2.008, 10.342, -10.14], [6.014, 1.938, -9.779], [6.018, 9.875, -9.822], [2.004, 2.056, -9.761], [2.006, 8.095, -8.796], [6.015, 7.808, -8.573], [6.014, 3.982, -8.439], [2.005, 4.1, -8.446], [6.016, 11.939, -8.432], [2.005, 0.041, -8.409], [0.052, 7.988, -7.217], [3.958, 7.989, -7.217], [0.001, 4.037, -7.04], [4.008, 4.037, -7.04], [8.007, -0.007, -7.027], [4.024, -0.007, -7.028], [4.01, 2.014, -5.648], [3.995, 6.052, -5.67], [4.005, 9.972, -5.695], [8.02, 2.014, -5.648], [8.035, 6.052, -5.67], [8.024, 9.972, -5.695], [6.015, 10.024, -4.253], [6.015, 2.005, -4.253], [6.015, 6.015, -4.253], [2.005, 10.024, -4.253], [2.005, 2.005, -4.253], [2.005, 6.015, -4.253], [6.015, 0.0, -2.835], [6.015, 4.01, -2.835], [6.015, 8.019, -2.835], [2.005, 12.029, -2.835], [2.005, 4.01, -2.835], [2.005, 8.019, -2.835], [0.0, 8.019, -1.418], [0.0, 0.0, -1.418], [0.0, 4.01, -1.418], [4.01, 8.019, -1.418], [4.01, 0.0, -1.418], [4.01, 4.01, -1.418], [0.0, 10.024, 0.0], [0.0, 2.005, 0.0], [0.0, 6.015, 0.0], [4.01, 10.024, 0.0], [4.01, 2.005, 0.0], [4.01, 6.015, 0.0], [2.005, 6.015, 1.418], [2.005, 10.024, 1.418], [2.005, 2.005, 1.418], [6.015, 6.015, 1.418], [6.015, 10.024, 1.418], [6.015, 2.005, 1.418], [2.005, 8.019, 2.835], [2.005, 12.029, 2.835], [2.005, 4.01, 2.835], [6.015, 8.019, 2.835], [6.015, 12.029, 2.835], [6.015, 4.01, 2.835], [4.01, 4.01, 4.253], [4.01, 8.019, 4.253], [4.01, 0.0, 4.253], [8.019, 4.01, 4.253], [8.019, 8.019, 4.253], [8.019, 0.0, 4.253], [3.986, 6.039, 5.73], [4.007, 10.009, 5.662], [4.0, 2.005, 5.638], [8.043, 6.039, 5.73], [8.022, 10.009, 5.662], [8.029, 2.005, 5.638], [6.014, 2.042, 7.004], [2.005, 2.061, 7.047], [6.015, 10.041, 7.069], [2.005, 10.018, 7.083], [6.014, 6.062, 7.133], [2.005, 5.977, 7.241], [6.014, 3.994, 8.442], [2.006, 0.032, 8.421], [6.015, 0.041, 8.41], [2.004, 3.914, 8.617], [6.014, 8.111, 8.642], [2.005, 8.092, 8.667], [0.001, 11.673, 9.733], [4.009, 11.674, 9.734], [4.11, 3.851, 9.992], [7.917, 3.85, 9.992], [4.009, 8.893, 9.964], [-0.0, 8.893, 9.964], [6.014, 8.229, 11.453], [2.004, 8.269, 11.48], [6.014, 2.379, 11.68], [4.01, 6.778, 11.825], [-0.003, 6.779, 11.823], [7.939, 0.829, 11.811], [4.088, 0.829, 11.812], [-0.006, 10.45, 11.963], [4.014, 10.449, 11.964], [4.031, 4.503, 12.278], [7.996, 4.504, 12.277], [2.004, 0.254, 12.859], [6.014, 0.161, 13.067], [6.013, 6.258, 13.14], [2.004, 6.236, 13.11], [2.004, 3.925, 13.131], [6.014, 9.862, 13.062], [2.004, 9.977, 13.071], [6.014, 3.942, 13.29], [8.013, 8.233, 13.57], [4.014, 8.233, 13.572], [4.107, 2.056, 13.705], [7.92, 2.057, 13.704], [4.018, 5.414, 14.929], [3.98, 11.36, 14.746], [-0.011, 5.412, 14.93], [0.026, 11.359, 14.747], [6.014, 7.082, 15.194], [6.013, 1.094, 15.126], [2.003, 7.059, 15.173], [2.004, 1.006, 14.996], [6.013, 3.38, 15.47], [6.013, 9.371, 15.298], [2.004, 3.296, 15.312], [2.004, 9.361, 15.287], [3.999, 7.711, 16.391], [4.001, 1.656, 16.411], [0.009, 7.707, 16.39], [0.006, 1.657, 16.41], [3.963, 3.937, 16.625], [3.997, 10.01, 16.555], [0.043, 3.939, 16.631], [0.01, 10.008, 16.553], [6.015, 5.726, 16.964], [6.014, 11.628, 16.837], [2.002, 5.638, 16.92], [2.003, 11.653, 16.807], [6.015, 2.627, 18.249], [6.014, 8.684, 18.211], [2.001, 2.664, 18.23], [2.002, 8.695, 18.203], [4.016, 6.975, 18.53], [4.0, 0.947, 18.541], [-0.008, 6.97, 18.528], [0.008, 0.944, 18.537], [4.017, 4.664, 18.756], [4.011, 10.69, 18.707], [-0.009, 4.66, 18.77], [-0.004, 10.689, 18.705], [6.011, 6.372, 19.756], [6.016, 0.327, 19.762], [2.007, 6.382, 19.737], [2.002, 0.326, 19.76], [6.008, 4.083, 19.987], [6.013, 10.077, 19.981], [2.01, 4.094, 19.989], [2.005, 10.077, 19.98], [4.005, 8.449, 20.27], [4.009, 2.367, 20.299], [0.002, 8.442, 20.263], [-0.001, 2.364, 20.29], [4.008, 5.136, 21.54], [4.009, 11.192, 21.626], [-0.002, 5.128, 21.572], [-0.002, 11.196, 21.597], [5.978, 6.963, 21.92], [5.984, 0.892, 21.934], [2.038, 6.964, 21.906], [2.033, 0.893, 21.93], [6.009, 3.185, 22.056], [6.003, 9.253, 22.082], [2.008, 3.186, 22.054], [2.013, 9.256, 22.082], [4.007, 7.59, 23.13], [4.008, 1.567, 23.145], [-0.0, 7.54, 23.029], [0.0, 1.519, 23.054], [4.006, 3.844, 23.39], [4.01, 9.867, 23.498], [0.001, 3.801, 23.398], [-0.004, 9.819, 23.402], [6.006, 5.46, 23.595], [5.992, 11.597, 23.748], [2.01, 5.463, 23.588], [2.024, 11.599, 23.747]]}}, {"contact_face": "(001)", "contact_strains_percent": [-2.1, -3.0], "area_angstrom2": 64.3, "formula": "As36Ga32P24Ru46", "electron_barrier_eV": 0.6, "hole_barrier_eV": 0.63, "interface_energy_J_per_m2": 0.97, "k_mesh": [6, 2, 1], "largest_force_eV_per_angstrom": 0.084, "relaxation_settled": true, "thickest_mixed_layer_angstrom": 0.0, "contact_atoms": 70, "contact_atoms_over_3.6_angstrom_from_the_semiconductors": 48, "structure_from_the_learned_potential": {"lattice_angstrom": [[4.01, 4.01, 0.0], [-8.019, 8.019, 0.0], [3.018, 0.995, 38.967]], "species": ["Ru", "Ru", "Ru", "P", "P", "P", "Ru", "Ru", "Ru", "Ru", "P", "P", "P", "Ru", "Ru", "Ru", "Ru", "As", "As", "As", "As", "Ga", "Ga", "Ga", "Ga", "As", "As", "As", "As", "Ga", "Ga", "Ga", "Ga", "As", "As", "As", "As", "Ga", "Ga", "Ga", "Ga", "As", "As", "As", "As", "Ga", "Ga", "Ga", "Ga", "As", "As", "As", "As", "Ga", "Ga", "Ga", "Ga", "As", "As", "As", "As", "Ga", "Ga", "Ga", "Ga", "As", "As", "As", "As", "Ga", "Ga", "Ga", "Ga", "As", "As", "As", "As", "Ga", "Ga", "Ga", "Ga", "As", "As", "As", "As", "Ru", "Ru", "Ru", "Ru", "P", "P", "P", "Ru", "Ru", "Ru", "Ru", "P", "P", "P", "Ru", "Ru", "Ru", "Ru", "Ru", "Ru", "P", "P", "P", "Ru", "Ru", "Ru", "Ru", "Ru", "Ru", "P", "P", "P", "Ru", "Ru", "Ru", "Ru", "Ru", "Ru", "P", "P", "P", "Ru", "Ru", "Ru", "Ru", "Ru", "Ru", "P", "P", "P", "Ru", "Ru", "Ru"], "cartesian_positions_angstrom": [[0.247, 3.393, -15.477], [-5.162, 8.466, -15.359], [-2.71, 5.639, -15.081], [-4.987, 6.107, -14.944], [0.614, 0.62, -14.853], [-2.11, 3.483, -14.857], [0.214, 6.039, -14.766], [-2.43, 8.438, -14.732], [2.908, 3.114, -14.671], [-1.048, 1.704, -13.748], [1.266, 4.241, -13.59], [-4.002, 9.558, -13.404], [-1.755, 6.701, -13.276], [-4.147, 7.088, -13.08], [-4.057, 4.18, -13.028], [-0.895, 4.422, -13.018], [-6.245, 9.25, -12.728], [-6.456, 6.994, -12.056], [-0.273, 2.4, -11.632], [-0.045, 6.239, -11.361], [-3.871, 5.666, -11.121], [-5.988, 9.88, -10.307], [1.98, 6.002, -9.919], [-1.883, 6.043, -9.788], [-5.883, 6.032, -9.784], [2.036, 3.878, -8.704], [-5.993, 8.102, -8.529], [-1.982, 3.982, -8.465], [-2.085, 8.043, -8.423], [3.99, 4.003, -7.163], [0.065, 3.958, -7.133], [-4.015, 4.017, -7.074], [-4.065, 8.051, -7.015], [0.0, 1.978, -5.695], [0.012, 5.983, -5.699], [-4.016, 6.017, -5.658], [-4.015, 10.068, -5.663], [-6.015, 6.015, -4.253], [2.005, 2.005, -4.253], [2.005, 6.015, -4.253], [-2.005, 6.015, -4.253], [-6.015, 8.019, -2.835], [2.005, 4.01, -2.835], [-2.005, 4.01, -2.835], [-2.005, 8.019, -2.835], [-4.01, 4.01, -1.418], [-4.01, 8.019, -1.418], [4.01, 4.01, -1.418], [0.0, 4.01, -1.418], [-4.01, 6.015, 0.0], [-4.01, 10.024, 0.0], [0.0, 2.005, 0.0], [0.0, 6.015, 0.0], [2.005, 6.015, 1.418], [-2.005, 6.015, 1.418], [-6.015, 6.015, 1.418], [2.005, 2.005, 1.418], [-2.005, 4.01, 2.835], [-2.005, 8.019, 2.835], [-6.015, 8.019, 2.835], [2.005, 4.01, 2.835], [4.01, 4.01, 4.253], [0.0, 4.01, 4.253], [0.0, 8.019, 4.253], [-4.01, 8.019, 4.253], [-0.026, 2.005, 5.694], [0.046, 6.008, 5.66], [-4.005, 6.008, 5.656], [-4.039, 10.036, 5.699], [-1.971, 5.964, 7.014], [-1.996, 10.023, 7.074], [1.954, 2.07, 7.132], [1.999, 5.998, 7.163], [-1.974, 7.942, 8.42], [-6.038, 8.043, 8.467], [-1.92, 4.034, 8.526], [1.876, 4.041, 8.7], [-3.988, 4.144, 9.784], [-3.973, 8.141, 9.785], [-4.021, 12.006, 9.919], [-0.138, 4.035, 10.3], [-4.35, 6.155, 11.12], [-3.778, 9.98, 11.355], [0.396, 1.739, 11.623], [-3.025, 3.573, 12.051], [-0.766, 3.79, 12.726], [-5.598, 9.133, 13.011], [-5.843, 5.975, 13.022], [-2.924, 5.881, 13.075], [-3.318, 8.276, 13.276], [-0.456, 6.031, 13.401], [2.244, 3.276, 13.589], [-0.292, 0.962, 13.741], [1.115, 4.916, 14.667], [-1.577, 7.598, 14.733], [-3.982, 10.238, 14.765], [-6.534, 7.912, 14.851], [-1.379, 2.621, 14.849], [-3.908, 5.04, 14.94], [-4.376, 7.313, 15.077], [-1.551, 4.863, 15.353], [1.389, 2.247, 15.465], [3.211, 4.204, 16.516], [0.613, 7.017, 16.432], [-2.086, 9.588, 16.666], [0.853, 4.535, 16.88], [-1.81, 7.234, 16.955], [-4.467, 9.855, 16.95], [-0.725, 2.914, 17.053], [-3.416, 5.673, 17.14], [-6.042, 8.252, 17.125], [1.724, 2.704, 18.27], [-0.922, 5.402, 18.181], [-3.597, 8.109, 18.356], [0.138, 1.126, 18.462], [-2.517, 3.818, 18.42], [-5.174, 6.516, 18.585], [1.82, 5.456, 18.806], [-0.878, 8.16, 18.887], [-3.524, 10.826, 18.863], [-0.202, 3.464, 20.103], [-2.869, 6.11, 20.079], [-5.577, 8.806, 20.151], [2.129, 3.119, 20.5], [-0.5, 5.83, 20.385], [-3.202, 8.486, 20.551], [-0.304, 0.697, 20.69], [-2.915, 3.396, 20.61], [-5.623, 6.071, 20.787], [1.235, 4.957, 21.836], [-1.342, 7.586, 21.821], [-4.105, 10.278, 21.907], [-1.173, 2.524, 22.018], [-3.794, 5.186, 22.013], [-6.493, 7.845, 22.084], [1.195, 2.18, 22.446], [-1.44, 4.904, 22.3], [-4.004, 7.608, 22.542]]}, "structure_relaxed_in_r2scan": {"lattice_angstrom": [[4.01, 4.01, 0.0], [-8.019, 8.019, 0.0], [3.038, 0.943, 39.004]], "species": ["Ru", "Ru", "Ru", "P", "P", "P", "Ru", "Ru", "Ru", "Ru", "P", "P", "P", "Ru", "Ru", "Ru", "Ru", "As", "As", "As", "As", "Ga", "Ga", "Ga", "Ga", "As", "As", "As", "As", "Ga", "Ga", "Ga", "Ga", "As", "As", "As", "As", "Ga", "Ga", "Ga", "Ga", "As", "As", "As", "As", "Ga", "Ga", "Ga", "Ga", "As", "As", "As", "As", "Ga", "Ga", "Ga", "Ga", "As", "As", "As", "As", "Ga", "Ga", "Ga", "Ga", "As", "As", "As", "As", "Ga", "Ga", "Ga", "Ga", "As", "As", "As", "As", "Ga", "Ga", "Ga", "Ga", "As", "As", "As", "As", "Ru", "Ru", "Ru", "Ru", "P", "P", "P", "Ru", "Ru", "Ru", "Ru", "P", "P", "P", "Ru", "Ru", "Ru", "Ru", "Ru", "Ru", "P", "P", "P", "Ru", "Ru", "Ru", "Ru", "Ru", "Ru", "P", "P", "P", "Ru", "Ru", "Ru", "Ru", "Ru", "Ru", "P", "P", "P", "Ru", "Ru", "Ru", "Ru", "Ru", "Ru", "P", "P", "P", "Ru", "Ru", "Ru"], "cartesian_positions_angstrom": [[0.253, 3.408, -15.427], [-5.203, 8.506, -15.341], [-2.702, 5.654, -15.046], [-4.985, 6.164, -14.939], [0.589, 0.705, -14.918], [-2.099, 3.486, -14.867], [0.21, 6.052, -14.756], [-2.432, 8.487, -14.696], [2.93, 3.157, -14.671], [-1.036, 1.719, -13.74], [1.287, 4.259, -13.548], [-4.026, 9.6, -13.411], [-1.732, 6.774, -13.272], [-4.185, 7.129, -13.046], [-4.026, 4.229, -13.041], [-0.9, 4.486, -12.993], [-6.258, 9.293, -12.697], [-6.491, 6.992, -12.073], [-0.285, 2.46, -11.621], [-0.025, 6.274, -11.335], [-3.839, 5.698, -11.111], [-5.979, 9.831, -10.273], [2.001, 5.982, -9.912], [-1.861, 6.036, -9.78], [-5.859, 6.028, -9.808], [2.023, 3.858, -8.684], [-6.003, 8.067, -8.498], [-1.971, 3.973, -8.455], [-2.083, 8.044, -8.417], [3.971, 3.99, -7.148], [0.062, 3.948, -7.112], [-4.016, 4.016, -7.076], [-4.057, 8.046, -7.011], [0.001, 1.966, -5.682], [0.012, 5.986, -5.694], [-4.016, 6.012, -5.652], [-4.015, 10.057, -5.652], [-6.015, 6.015, -4.253], [2.005, 2.005, -4.253], [2.005, 6.015, -4.253], [-2.005, 6.015, -4.253], [-6.015, 8.019, -2.835], [2.005, 4.01, -2.835], [-2.005, 4.01, -2.835], [-2.005, 8.019, -2.835], [-4.01, 4.01, -1.418], [-4.01, 8.019, -1.418], [4.01, 4.01, -1.418], [0.0, 4.01, -1.418], [-4.01, 6.015, 0.0], [-4.01, 10.024, 0.0], [0.0, 2.005, 0.0], [0.0, 6.015, 0.0], [2.005, 6.015, 1.418], [-2.005, 6.015, 1.418], [-6.015, 6.015, 1.418], [2.005, 2.005, 1.418], [-2.005, 4.01, 2.835], [-2.005, 8.019, 2.835], [-6.015, 8.019, 2.835], [2.005, 4.01, 2.835], [4.01, 4.01, 4.253], [0.0, 4.01, 4.253], [0.0, 8.019, 4.253], [-4.01, 8.019, 4.253], [-0.042, 2.006, 5.68], [0.03, 6.01, 5.65], [-4.015, 6.008, 5.651], [-4.041, 10.037, 5.692], [-1.981, 5.969, 7.008], [-2.002, 10.019, 7.073], [1.94, 2.068, 7.108], [1.982, 5.977, 7.146], [-1.986, 7.943, 8.414], [-6.058, 8.055, 8.45], [-1.962, 4.023, 8.494], [1.846, 4.029, 8.678], [-4.002, 4.168, 9.802], [-3.994, 8.166, 9.774], [-4.05, 12.028, 9.904], [-0.199, 4.048, 10.267], [-4.338, 6.189, 11.104], [-3.761, 10.003, 11.328], [0.443, 1.724, 11.612], [-3.043, 3.539, 12.066], [-0.741, 3.772, 12.69], [-5.551, 9.13, 12.984], [-5.807, 6.003, 13.034], [-2.907, 5.846, 13.039], [-3.263, 8.298, 13.265], [-0.436, 6.006, 13.404], [2.239, 3.298, 13.539], [-0.299, 0.973, 13.731], [1.138, 4.942, 14.663], [-1.551, 7.597, 14.689], [-3.987, 10.241, 14.747], [-6.552, 7.93, 14.857], [-1.313, 2.599, 14.908], [-3.875, 5.045, 14.93], [-4.384, 7.328, 15.038], [-1.533, 4.827, 15.334], [1.388, 2.266, 15.419], [3.221, 4.177, 16.553], [0.567, 6.96, 16.525], [-2.06, 9.592, 16.637], [0.867, 4.522, 16.876], [-1.809, 7.238, 16.909], [-4.436, 9.848, 16.927], [-0.695, 2.907, 17.105], [-3.388, 5.668, 17.116], [-6.022, 8.276, 17.105], [1.754, 2.69, 18.318], [-0.924, 5.403, 18.241], [-3.58, 8.095, 18.341], [0.158, 1.116, 18.464], [-2.496, 3.812, 18.456], [-5.161, 6.511, 18.555], [1.821, 5.457, 18.792], [-0.838, 8.165, 18.828], [-3.49, 10.835, 18.845], [-0.169, 3.485, 20.148], [-2.837, 6.138, 20.166], [-5.548, 8.794, 20.202], [2.146, 3.125, 20.535], [-0.478, 5.827, 20.444], [-3.179, 8.491, 20.543], [-0.292, 0.712, 20.679], [-2.905, 3.398, 20.656], [-5.598, 6.052, 20.756], [1.284, 4.963, 21.888], [-1.322, 7.597, 21.88], [-4.084, 10.29, 21.889], [-1.154, 2.54, 22.068], [-3.764, 5.167, 22.088], [-6.479, 7.842, 22.12], [1.196, 2.176, 22.444], [-1.41, 4.914, 22.359], [-4.041, 7.541, 22.472]]}}], "notes_on_the_results": {"notes": ["in cell 2 the two interfaces together are rich in the semiconductor's anions, as the search could choose among a face's endings and add atoms; a real contact with fewer to draw on could have another barrier", "the search could add or remove atoms at the chemical potentials given, as if from a reservoir, and the interface energy includes what that gained; had the two crystals been their only source, with pure elements left over, the same cells would give 1.15 J/m², or less if those elements reacted in turn", "the calculated gap is 0.2 to 0.4 eV narrower than the measured one"]}, "run_times": ["structure search with the learned potential PET-MAD, 2 runs (138 to 212 atoms): 724 to 917 s each on 16 vCPUs (AMD EPYC).", "r²SCAN relaxation in our DFT code (212 atoms): 269 s on 60 vCPUs (AMD EPYC).", "r²SCAN single point in our DFT code (212 atoms): 451 s on 60 vCPUs (AMD EPYC).", "r²SCAN relaxation in our DFT code (138 atoms): 236 s on 16 vCPUs (AMD EPYC).", "r²SCAN single point in our DFT code (138 atoms): 189 s on 16 vCPUs (AMD EPYC)."]}